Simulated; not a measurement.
{"formula": "Sc8Ga2Bi", "space_group": "C2/m", "property": "magnetic moments under pressure", "method": {"name": "r²SCAN, from cells of slightly less and more volume with the shape and atoms relaxed, at 0 K", "program": "dft", "known_error": "In our tests of r²SCAN on three strongly magnetic metals, the net moment's fall with pressure was within 12% of the measured one in two of them, but three times too small in YFe₂, and in 29 crystals whose d ln m/d ln V was 1 or more, another meta-GGA found no magnetic order in half, and typically differed by a factor of two in the rest."}, "notes": ["The values leave out spin–orbit coupling."], "caution": "The crystal's structure or ground state is in some doubt; see the notes after the results.", "values": {"log_moment_slope_with_log_volume": 0.67, "hydrostatic_bulk_modulus_GPa": 65.9}, "structure": {"cell": {"a": 15.788, "b": 4.516, "c": 7.537, "beta": 114.61}, "sites": [["Sc", "4i", 0.0996, 0, 0.4669], ["Sc", "4i", 0.1816, 0, 0.9304], ["Sc", "4i", 0.3317, 0, 0.753], ["Sc", "4i", 0.4559, 0, 0.2651], ["Ga", "4i", 0.2916, 0, 0.3347], ["Bi", "2a", 0, 0, 0]], "relaxed_in": "r²SCAN", "starting_structure": "a calculated one from the Alexandria database"}, "ground_state": {"method": "r²SCAN", "program": "dft", "energy_above_hull_meV_per_atom": 76, "magnetic_order": "antiferromagnetic", "kind_of_order_is_decided_in_this_method": false}, "notes_on_the_results": {"notes": ["With 2% less and more volume (steps of 0.02 in ln V), and the shape and atoms relaxed, in the same magnetic order, the pressure changes by +1.37 and −1.26 GPa, which is a bulk modulus of 65.9 GPa. Each 1% of volume changes a by 0.42%, b by 0.28% and c by 0.28%, and the angles too.", "The integral of the spin density's size, which is 0.30 μB per atom, changes by −1.19% when squeezed and by +1.47% when stretched, so d ln m/d ln V is 0.67.", "The remaining notes are on the crystal's structure and ground state.", "The magnetic order is undecided, since the lowest states are too close to rank with confidence. DFT often gives a metal weak moments that the real one lacks, so this one's may not be real."]}, "run_times": {"this_property": ["r²SCAN relaxation in a fixed cell, 7 runs (22 atoms, 216 k-points, spin-polarised): from 2.2 min (2 steps) to 5.8 min (5 steps) on 16 vCPUs (Intel Xeon), summing to 24 min."]}}